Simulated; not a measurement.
{"formula": "ZrCrSi2", "space_group": "Pbam", "property": "vacancy", "of": {"defect": "Cr vacancy", "site": ["Cr", "8i", 0.0797, 0.7523, 0.25], "charge": 0}, "method": {"name": "r²SCAN supercell, relaxed in a fixed cell", "program": "dft", "known_error": "In 25 pure metals the vacancy's energy was 0.3 eV from the measured one on average and up to 1.1 eV off; no alloy or metallic compound was checked, and of magnetic compounds only two oxides, whose O vacancies were 0.3 and 0.9 eV too high."}, "notes": ["It is in an antiferromagnetic supercell of 192 atoms that repeats every 15.7 Å.", "In the compound the chemical potential of Cr is at most its element's, and wherever it is lower, the vacancy costs less by as much.", "An element's sites are numbered in the order in which the structure lists them.", "The remaining notes are on the crystal's structure and ground state.", "r²SCAN puts the magnetic metals Cr, Fe and Co too low in energy beside many of their compounds, so one that has been made can seem unstable, most of all where that element is among its competing phases.", "A non-collinear magnetic order, of which none was calculated, may be lower.", "r²SCAN can give a metal moments that are too large, or that the real one lacks, and can choose the wrong order."], "caution": "The crystal's structure or ground state is in some doubt; see the notes after the results.", "structure": {"cell": {"a": 9.216, "b": 9.92, "c": 7.947}, "sites": [["Zr", "4g", 0.1695, 0.181, 0], ["Zr", "8i", 0.1723, 0.453, 0.2465], ["Cr", "4e", 0, 0, 0.2464], ["Cr", "8i", 0.0797, 0.7523, 0.25], ["Si", "4g", 0.0373, 0.617, 0], ["Si", "4g", 0.128, 0.8973, 0], ["Si", "4h", 0.0364, 0.6191, 0.5], ["Si", "4h", 0.1171, 0.9011, 0.5], ["Si", "8i", 0.1712, 0.1819, 0.3514]], "relaxed_in": "r²SCAN", "starting_structure": "a calculated one from the Materials Project"}, "values": {"formation_energy_with_its_atom_put_in_its_element_eV": 1.73, "the_same_with_no_atom_moved_eV": 1.9, "element_as": "antiferromagnetic bcc Cr (space group Im-3m)", "change_of_net_moment_muB": 1.6}, "ground_state": {"method": "r²SCAN", "program": "dft", "energy_above_hull_meV_per_atom": 37, "magnetic_order": "antiferromagnetic"}, "notes_on_the_results": {"notes": ["Of the sites that DFT relaxed, the cheapest is Cr2.", "Relaxing moves the nearest atoms: 6 Si by between 0.10 Å inwards and 0.05 Å outwards; 1 Cr by under 0.01 Å.", "A learned potential (PET-OMat) gave DFT its first guesses, and found no other low minimum by pushing the atoms around this vacancy. Also relaxed: Cr1, 0.05 eV higher (its largest move is Si's 0.14 Å); another Cr2, 0.06 eV higher (its largest move is Si's 0.15 Å); another Cr1, 0.14 eV higher (its largest move is Si's 0.15 Å).", "The remaining notes are on the crystal's structure and ground state.", "In its magnetic order, a distortion shifts atoms by up to 0.02 Å, which is averaged out in the structure that is given."]}, "run_times": {"this_property": ["Choice of a supercell: 2 s on 16 vCPUs (AMD EPYC).", "The learned potential PET-OMat, relaxations of a supercell with a vacancy (191 atoms, 4 defect positions): 91 s on 16 vCPUs (AMD EPYC).", "r²SCAN relaxation in a fixed cell, 5 runs (9 k-points, spin-polarised): from 7.8 min (191 atoms, 5 steps) to 14 min (191 atoms, 6 steps) on 16 vCPUs (AMD EPYC), summing to 55 min.", "r²SCAN single point, 6 runs (spin-polarised): from 42 s (96 atoms, 18 k-points) to 8.6 min (191 atoms, 9 k-points) on 16 vCPUs (AMD EPYC), summing to 32 min.", "r²SCAN single point, 4 runs (191 atoms, 60 k-points, spin-polarised): 17 to 31 min each on 32 vCPUs, summing to 91 min.", "Together these used 72 vCPU-hours.", "Its runs, timed or not, include those on the perfect crystal, but not any shared ones behind its element's energy."]}}